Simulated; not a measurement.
{"fragment": "TaNCl4", "formula": "TaNCl4", "face": "ε-TaN(10-11)", "about": "Part of a network of reactions for the thermal atomic layer deposition of TaN on itself. The slab was cut from the crystal at rev-vdW-DF2's lattice (a = 5.210, c = 2.913 Å), and is 9.2 Å thick, with its lowest 58% of atoms held and N outermost. In rev-vdW-DF2 it had the lowest surface energy of 12 endings with the film's own formula, of 4 low-index faces that aren't polar, each in its smallest cell. In rev-vdW-DF2's tests of this slab with Cl, CO and an adatom, a finer k-mesh than the energies' moved an energy of adsorption by up to 0.02 eV (0.7%), a wider cell (where the site was the same) by 0.006 eV (0.3%), and more held layers by 0.03 eV (1.1%), where the percentages are of those energies' mean size. Vibrations are taken on a rigid slab, so by the reduced mass the stretch of a bond to one of its N, other than H's, can be a quarter or more too low. The film is taken to be this form of the crystal, though it may grow in another, or be amorphous.", "method": "Plane-wave PAW DFT. rev-vdW-DF2 made the structures and vibrations, from starts that learned potentials proposed, and r²SCAN+rVV10, optB88-vdW and RPBE are single points on those structures. optB88-vdW is close kin to rev-vdW-DF2, so their agreement shows little, and RPBE has no dispersion, so it binds large fragments too weakly. A star marks what is adsorbed. Each fragment is alone in its cell on a clean face, where a film that grows is crowded and rough. Energies are electronic, with no zero-point energy unless they say so. The slab is Ta48N48, with its lowest 56 atoms held, in a cell of 1.12 nm² by 25 Å, with a dipole correction. Its k-mesh is 2×2 shifted for structures and 3×3 shifted for energies, which are extrapolated from a Gaussian smearing of 0.2 eV. Each energy had a search for lower electronic states. rev-vdW-DF2's also tested for a magnet, and the other methods have spin only where it found one. Free molecules and solids were relaxed in rev-vdW-DF2 too, in cells and meshes of their own, and each method has one cutoff for them and the slab. Atoms count as bonded within 1.22 times the sum of their covalent radii plus 0.1 Å, and hollows of different stacking aren't told apart. Wavenumbers are with the slab held still, so by the reduced mass the stretch of a bond to one of its atoms is too low, by up to about half where that atom is much the lighter.", "search": "The learned potential PET-MAD relaxed 112 starts, which were made by docking it at random sites. It then tried 96 changes to the lowest. Another learned potential relaxed 144 more starts. DFT relaxed 3 of the proposed structures.", "known_errors": ["Against 9 binding energies of H, O and small molecules on Ru, Rh and Ir, derived from measurements, the mean absolute error was 0.33 eV (29% of the mean size) in rev-vdW-DF2, 0.49 (43%) in r²SCAN+rVV10, 0.33 (29%) in optB88-vdW and 0.29 (25%) in RPBE. In rev-vdW-DF2, all of them were too strong. RPBE's error is mostly that of NH₃ and two alkanes, which it binds too weakly or not at all. In rev-vdW-DF2, 7 differences between them of over 0.2 eV (0.61 on average) were 25% off, and 100% had the right sign. So rev-vdW-DF2 missed our pass mark (0.2 eV and 25%, with differences under 50% off and 85% right in sign). Trends between faces are barely tested. No measured case had a halogen, a precursor or a large ligand, or was on Mo or a compound.", "In all 26 whole reactions that were checked against tabulated enthalpies (of metal halides, carbonyls and RuO₄), all four methods put the way from the gaseous precursor to the film too far uphill, by a mean 1.6 to 1.9 eV a molecule (47% to 57% of the mean size). Their spread doesn't show this error, and how it's shared among the steps is unknown.", "A random 75 early fragments were searched again, about three times as hard and from another seed. In rev-vdW-DF2 that found a state over 0.1 eV lower (3% of a mean formation energy) in 6 of them, by at most 0.8 eV. The larger ones among them had had about 50 to 65 starts on PET-MAD, where later ones have 112."], "first_starts_that_became_something_else_on_PET-MAD": {"TaNCl2* + 2 Cl*": 48, "TaNCl3* + Cl*": 37}, "formation_energy_eV": {"reaction": "Ta(solid) + 4 HCl(g) + NH3(g) → TaNCl4* + 3.5 H2(g)", "r²SCAN+rVV10": -7.64, "optB88-vdW": -7.7, "RPBE": -5.43, "signs": "agree"}, "in_rev-vdW-DF2": {"bonded": "Ta to 1 Ta; Cl to 1 Ta (×2); N to 2 Ta", "bonds_to_the_slab_Å": {"Ta1–Ta(s)": [3.35], "Cl4–Ta(s)": [2.58], "Cl5–Ta(s)": [2.62], "N6–Ta(s)": [2.11, 2.16]}, "own_bonds_Å": {"Ta1–Cl2": 2.28, "Ta1–Cl3": 2.34, "Ta1–Cl4": 2.55, "Ta1–Cl5": 2.44, "Ta1–N6": 1.84}, "bader_charge_e": -1.4, "bader_charges_e": {"Ta1": 2.3, "Cl2": -0.51, "Cl3": -0.56, "Cl4": -0.61, "Cl5": -0.58, "N6": -1.44}, "work_function_eV": {"clean": 4.28, "with_it": 4.66}, "d_band_centre_of_the_bonded_atoms_when_clean_eV": 0.88, "largest_move_of_a_slab_atom_Å": 0.17, "wavenumbers_cm-1": "32 44 53 66 78 90 99 119 131 187 198 216 241 281 351 386 422 840", "poses_and_their_eV_above_it_on_the_structures_mesh": [["Ta to 1 Ta; Cl to 1 Ta (×2); N to 2 Ta", 0.0], ["Ta to 2 Ta; Cl to 1 Ta (×2); N to 3 Ta", 0.01]], "structure_Å": "Ta1 0.00 0.00 2.23; Cl2 1.70 0.03 3.75; Cl3 -2.23 -0.23 2.89; Cl4 -0.13 -2.54 2.00; Cl5 -0.44 2.40 2.08; N6 0.72 0.17 0.54; Ta(s) 0.22 2.04 -0.42; Ta(s) 0.31 -3.18 -0.46; Ta(s) 1.56 -0.61 -1.23"}, "doubts": ["Some of these results are doubtful; see the notes after them."], "notes_on_the_results": {"doubts": ["In DFT 1 of its 3 starts didn't stay whole, and the lowest of those became TaNCl3* + Cl*, so this minimum may be a high and short-lived one, whose energy is no guide to how strongly the face binds it."]}, "run_times": ["a search for a fragment's poses with the learned potential PET-MAD (102 atoms): 858 s on 16 vCPUs (AMD EPYC).", "relaxations with a learned potential, and not DFT (102 atoms): 21 s on one shared H100.", "rev-vdW-DF2 relaxation of a slab, 4 runs (96 to 102 atoms): 72 to 496 s each on 16 vCPUs (AMD EPYC, Intel Xeon).", "rev-vdW-DF2 single point on a slab, with a search for lower electronic states, 4 runs (96 to 102 atoms): 51 to 1,935 s each on 16 vCPUs (AMD EPYC, Intel Xeon).", "r²SCAN+rVV10 single point on a slab, with a search for lower electronic states, 2 runs (96 to 102 atoms): 236 to 514 s each on 16 vCPUs (AMD EPYC, Intel Xeon).", "optB88-vdW single point on a slab, with a search for lower electronic states, 2 runs (96 to 102 atoms): 78 to 94 s each on 16 vCPUs (AMD EPYC).", "RPBE single point on a slab, with a search for lower electronic states, 2 runs (96 to 102 atoms): 111 to 153 s each on 16 vCPUs (AMD EPYC, Intel Xeon).", "rev-vdW-DF2 force constants of an adsorbate by finite differences in the DFT code (102 atoms): 1,631 s on 16 vCPUs (Intel Xeon)."]}